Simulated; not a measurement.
{"formula": "C15H13NO7S", "space_group": "P-1", "property": "effective masses", "method": {"name": "r²SCAN+rVV10 without spin–orbit coupling or phonons, as the bare bands' conductivity masses, averaged over each edge's carriers at 300 K", "program": "The DFT code and BoltzTraP2 26.3.1"}, "notes": ["A carrier's mass is the harmonic mean over directions.", "The distance to the next band is the least at one k-point, among the states within 0.1 eV of the edge.", "A density-of-states mass gives the effective density of states at 300 K, and can lie under the conductivity mass where a band isn't parabolic.", "Values are capped at 50 mₑ. A heavier mass is only rough, and the interpolation's noise can make it far too light.", "Coordinates of k are in the reciprocal axes of the conventional cell.", "The remaining notes are on the crystal's structure and ground state.", "In a crystal of molecules, the gap in r²SCAN+rVV10 was typically 35 to 45% narrower than by G₀W₀ in our tests."], "caution": "The crystal's structure or ground state is in some doubt; see the notes after the results.", "values": {"electron_mass_mₑ": 14, "electron_masses_by_direction_mₑ": {"at 3° from a": 5.4, "at 17° from [1−1−1]": 50, "at 21° from [01−1]": "over 50"}, "electron_density_of_states_mass_mₑ": 9.1, "effective_density_of_conduction_states_at_300_K_per_cm3": 6.9e+20, "conduction_bottom_at": "zone-boundary point k = (0.5, 0.5, 0)", "distance_to_the_next_conduction_band_eV": 0.05, "hole_mass_mₑ": 6.4, "hole_masses_by_direction_mₑ": {"at 10° from a": 3.3, "at 6° from [01−1]": 7.2, "at 15° from [1−1−1]": 38}, "hole_density_of_states_mass_mₑ": 5.3, "effective_density_of_valence_states_at_300_K_per_cm3": 3.1e+20, "valence_top_at": "zone-boundary point k = (0, 0.5, 0)", "distance_to_the_next_valence_band_eV": 0.07}, "structure": {"cell": {"a": 8.338, "b": 9.175, "c": 10.134, "alpha": 83.66, "beta": 83.68, "gamma": 69.27}, "sites": [["C", "2i", 0.0438, 0.1942, 0.0614], ["C", "2i", 0.0463, 0.6216, 0.7669], ["C", "2i", 0.0623, 0.7441, 0.8275], ["C", "2i", 0.0796, 0.4389, 0.1811], ["C", "2i", 0.17, 0.2557, 0.0119], ["C", "2i", 0.1909, 0.3777, 0.0714], ["C", "2i", 0.2082, 0.204, 0.6391], ["C", "2i", 0.2063, 0.9747, 0.5285], ["C", "2i", 0.2448, 0.8814, 0.4205], ["C", "2i", 0.2511, 0.1078, 0.524], ["C", "2i", 0.3303, 0.609, 0.3936], ["C", "2i", 0.3209, 0.9353, 0.3042], ["C", "2i", 0.3384, 0.1502, 0.4089], ["C", "2i", 0.331, 0.4401, 0.0205], ["C", "2i", 0.3729, 0.0647, 0.2992], ["H", "2i", 0.0274, 0.1011, 0.0138], ["H", "2i", 0.0902, 0.5372, 0.2252], ["H", "2i", 0.133, 0.5727, 0.6828], ["H", "2i", 0.1151, 0.1816, 0.7175], ["H", "2i", 0.2539, 0.2081, 0.926], ["H", "2i", 0.3231, 0.5173, 0.4696], ["H", "2i", 0.2994, 0.5602, 0.0458], ["H", "2i", 0.3014, 0.5851, 0.2979], ["H", "2i", 0.3568, 0.4354, 0.9129], ["H", "2i", 0.3759, 0.252, 0.4064], ["H", "2i", 0.4357, 0.0971, 0.2073], ["H", "2i", 0.4584, 0.6173, 0.3853], ["H", "2i", 0.4506, 0.3686, 0.0651], ["O", "2i", 0.1144, 0.9337, 0.6389], ["O", "2i", 0.2035, 0.7519, 0.4382], ["O", "2i", 0.2267, 0.8095, 0.1615], ["O", "2i", 0.2705, 0.3039, 0.6477], ["O", "2i", 0.246, 0.9198, 0.8491], ["O", "2i", 0.3669, 0.7019, 0.7021], ["O", "2i", 0.4481, 0.8776, 0.0946], ["N", "2i", 0.3352, 0.8668, 0.1783], ["S", "2i", 0.2203, 0.8196, 0.7609]], "relaxed_in": "r²SCAN+rVV10", "starting_structure": "a measured one from the Crystallography Open Database"}, "ground_state": {"method": "r²SCAN+rVV10", "program": "dft", "energy_above_hull_meV_per_atom": 371, "magnetic_order": "none"}, "notes_on_the_results": {"notes": ["Electrons, whose edge lies at the zone-boundary point k = (0.5, 0.5, 0): 5.41 mₑ at 3° from a, 49.9 at 17° from [1−1−1] and 190 at 21° from [01−1], with a harmonic mean of 14.3. Their density-of-states mass, with all bands and valleys, is 9.11 mₑ. At the edge's own wavevector, the next band lies 0.23 eV higher. Among the states within 0.1 eV of the edge, that vertical distance falls to about 0.05 eV.", "The remaining notes are on the crystal's structure and ground state.", "The crystal's relaxation moved far from the starting structure.", "Its volume ends 9% smaller than in the measured structure from which it began. The calculation leaves out thermal and zero-point expansion."], "on_the_method": {"known_error": "We have no test on crystals of molecules or on bands as narrow as its electrons' and holes', whose masses depend strongly on the functional, and whose real carriers often hop as small polarons."}}, "run_times": {"this_property": ["r²SCAN+rVV10 single point with band energies, 5 runs (74 atoms, 18 k-points): from 20 s (bands at 14 k-points) to 1.9 min (bands at 320 k-points) on 16 vCPUs, summing to 4.7 min.", "BoltzTraP2, band interpolation and Boltzmann transport (74 atoms, 7 bands, 305 irreducible k-points): 5 s on 4 vCPUs (AMD EPYC).", "Together these used 75 vCPU-minutes."]}}